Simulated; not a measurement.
{"series": "Permittivity and gap: perovskite CaTiO₃ with 1 In for Ti in 8 formula units, made neutral, in the lowest arrangement found, stress-free", "what_changes": "what makes it neutral", "about": "These values are gathered from the members' own records, and the series may have further members that aren't given here. A pair of members is compared in the methods that have both. The methods disagree on it if two put it in opposite orders, each by more than any stated margin, and it's otherwise too close to tell if one is within that margin. Signs are counted likewise. A percentage is null where the mean size is within the margin. Agreement between methods doesn't show that they're right.", "quantities": [{"quantity": "1000 over the mean static permittivity", "methods_and_checks": ["DFT in VASP at 0 K, in small ordered cells, from structures that the learned potential PET-MAD proposed. Each functional has its own relaxations. A ferroelectric cell's permittivity is that of one frozen domain. So a dopant or strain that makes it more polar can lower it here, and yet raise it at room temperature, by bringing the Curie point nearer. No such permittivity has a check against measurements. Of the checks against measurements that bear on such cells, r²SCAN+rVV10 passed 2 and missed 3, as the members' records say. It missed the check of changes with doping and alloying. A doped cell is one arrangement in one shape of cell, either of which can decide the sign of a change. Undoped CaTiO₃'s permittivity in r²SCAN+rVV10 is about 290 to 590 along its axes, against a measured 170 at room temperature (quoted by Železný and others)."], "members": [{"member": "1 F for O", "note": "By formal charges, its ions' shifts give a polarisation in µC/cm² of 6.7 in r²SCAN+rVV10, 8.5 in PBEsol and 3.9 in the LDA. Its own record lists a doubt.", "r²SCAN+rVV10": 8.7, "PBEsol": 9.1, "LDA": 7.2}, {"member": "1 Nb for Ti", "note": "As the cell repeats, its added Nb and In atoms form endless rows of sites under 4 Å apart. By formal charges, its ions' shifts give a polarisation in µC/cm² of 9.3 in r²SCAN+rVV10, 10.7 in PBEsol and 5.9 in the LDA. Its own record lists a doubt.", "r²SCAN+rVV10": 6.6, "PBEsol": 7.1, "LDA": 6.2}, {"member": "1 Ta for Ti", "note": "As the cell repeats, its added Ta and In atoms form endless rows of sites under 4 Å apart. By formal charges, its ions' shifts give a polarisation in µC/cm² of 8.8 in r²SCAN+rVV10, 10.2 in PBEsol and 6.1 in the LDA. Its own record lists a doubt.", "r²SCAN+rVV10": 8.1, "PBEsol": 8.5, "LDA": 7.3}, {"member": "1 interstitial H", "note": "By formal charges, its ions' shifts give a polarisation in µC/cm² of 10.2 in r²SCAN+rVV10, 10.9 in PBEsol and 8 in the LDA. Its own record lists a doubt.", "r²SCAN+rVV10": 9.0, "PBEsol": 10.3, "LDA": 9.7}], "agreement": {"margin": 0.3, "all methods": {"on_each_member's_sign": {"agree": 4, "disagree": 0}, "on_each_pair's_order": {"agree": 4, "disagree": 0, "too_close_to_tell": 2}}, "PBEsol against r²SCAN+rVV10": {"on_each_member's_sign": {"agree": 4, "disagree": 0}, "on_each_pair's_order": {"agree": 5, "disagree": 0, "too_close_to_tell": 1}, "mean_difference": 0.65, "mean_absolute_difference_as_percent_of_the_mean_size": 8.0, "mean_absolute_difference_in_changes_between_members_as_percent_of_their_mean_size": 35.9}, "LDA against r²SCAN+rVV10": {"on_each_member's_sign": {"agree": 4, "disagree": 0}, "on_each_pair's_order": {"agree": 4, "disagree": 0, "too_close_to_tell": 2}, "mean_difference": -0.5, "mean_absolute_difference_as_percent_of_the_mean_size": 10.5, "mean_absolute_difference_in_changes_between_members_as_percent_of_their_mean_size": 89.7}}}, {"quantity": "the permittivity between fields of ±1 MV/cm along the most polarisable axis", "methods_and_checks": ["DFT in VASP at 0 K, in small ordered cells, from structures that the learned potential PET-MAD proposed. Each functional has its own relaxations. Of the checks against measurements that bear on such cells, r²SCAN+rVV10 passed none and missed 1, as the members' records say. A doped cell is one arrangement in one shape of cell, either of which can decide the sign of a change."], "members": [{"member": "1 F for O", "note": "The field switches it in r²SCAN+rVV10 and PBEsol. Its own record lists a doubt.", "r²SCAN+rVV10": 163.0, "PBEsol": 172.0, "LDA": 135.0}, {"member": "1 Nb for Ti", "note": "As the cell repeats, its added Nb and In atoms form endless rows of sites under 4 Å apart. The field switches it in r²SCAN+rVV10. Its own record lists a doubt.", "r²SCAN+rVV10": 156.0, "PBEsol": 163.0, "LDA": 128.0}, {"member": "1 Ta for Ti", "note": "As the cell repeats, its added Ta and In atoms form endless rows of sites under 4 Å apart. Its own record lists a doubt.", "r²SCAN+rVV10": 134.0, "PBEsol": 139.0, "LDA": 115.0}, {"member": "1 interstitial H", "note": "Its own record lists a doubt.", "r²SCAN+rVV10": 116.0, "PBEsol": 125.0, "LDA": 101.0}], "agreement": {"margin": 4.0, "all methods": {"on_each_member's_sign": {"agree": 4, "disagree": 0}, "on_each_pair's_order": {"agree": 6, "disagree": 0}}, "PBEsol against r²SCAN+rVV10": {"on_each_member's_sign": {"agree": 4, "disagree": 0}, "on_each_pair's_order": {"agree": 6, "disagree": 0}, "mean_difference": 7.5, "mean_absolute_difference_as_percent_of_the_mean_size": 5.3, "mean_absolute_difference_in_changes_between_members_as_percent_of_their_mean_size": 8.6}, "LDA against r²SCAN+rVV10": {"on_each_member's_sign": {"agree": 4, "disagree": 0}, "on_each_pair's_order": {"agree": 6, "disagree": 0}, "mean_difference": -22.5, "mean_absolute_difference_as_percent_of_the_mean_size": 15.8, "mean_absolute_difference_in_changes_between_members_as_percent_of_their_mean_size": 29.4}}}, {"quantity": "the gap, in eV", "methods_and_checks": ["DFT in VASP at 0 K, in small ordered cells, from structures that the learned potential PET-MAD proposed. Each functional has its own relaxations, but for the hybrids and any G₀W₀, which are on the r²SCAN+rVV10 structures. Of the checks against measurements that bear on such cells, HSE06 passed 1 and missed none, as the members' records say. A doped cell is one arrangement in one shape of cell, either of which can decide the sign of a change."], "members": [{"member": "1 F for O", "note": "Its own record lists a doubt.", "r²SCAN+rVV10": 2.71, "PBEsol": 2.37, "LDA": 2.22, "HSE06": 3.85, "dielectric-dependent hybrid": 3.93}, {"member": "1 Nb for Ti", "note": "As the cell repeats, its added Nb and In atoms form endless rows of sites under 4 Å apart. Its own record lists a doubt.", "r²SCAN+rVV10": 2.55, "PBEsol": 2.21, "LDA": 2.06, "HSE06": 3.65, "dielectric-dependent hybrid": 3.73}, {"member": "1 Ta for Ti", "note": "As the cell repeats, its added Ta and In atoms form endless rows of sites under 4 Å apart. Its own record lists a doubt.", "r²SCAN+rVV10": 2.64, "PBEsol": 2.3, "LDA": 2.15, "HSE06": 3.77, "dielectric-dependent hybrid": 3.86}, {"member": "1 interstitial H", "note": "Its own record lists a doubt.", "r²SCAN+rVV10": 2.76, "PBEsol": 2.42, "LDA": 2.28, "HSE06": 3.92, "dielectric-dependent hybrid": 4.02}], "agreement": {"margin": 0.02, "all methods": {"on_each_member's_sign": {"agree": 4, "disagree": 0}, "on_each_pair's_order": {"agree": 6, "disagree": 0}}, "PBEsol against r²SCAN+rVV10": {"on_each_member's_sign": {"agree": 4, "disagree": 0}, "on_each_pair's_order": {"agree": 6, "disagree": 0}, "mean_difference": -0.34, "mean_absolute_difference_as_percent_of_the_mean_size": 12.8, "mean_absolute_difference_in_changes_between_members_as_percent_of_their_mean_size": 0.0}, "LDA against r²SCAN+rVV10": {"on_each_member's_sign": {"agree": 4, "disagree": 0}, "on_each_pair's_order": {"agree": 6, "disagree": 0}, "mean_difference": -0.487, "mean_absolute_difference_as_percent_of_the_mean_size": 18.3, "mean_absolute_difference_in_changes_between_members_as_percent_of_their_mean_size": 4.3}, "HSE06 against r²SCAN+rVV10": {"on_each_member's_sign": {"agree": 4, "disagree": 0}, "on_each_pair's_order": {"agree": 6, "disagree": 0}, "mean_difference": 1.13, "mean_absolute_difference_as_percent_of_the_mean_size": 42.5, "mean_absolute_difference_in_changes_between_members_as_percent_of_their_mean_size": 27.1}, "dielectric-dependent hybrid against r²SCAN+rVV10": {"on_each_member's_sign": {"agree": 4, "disagree": 0}, "on_each_pair's_order": {"agree": 6, "disagree": 0}, "mean_difference": 1.22, "mean_absolute_difference_as_percent_of_the_mean_size": 45.8, "mean_absolute_difference_in_changes_between_members_as_percent_of_their_mean_size": 34.3}}}]}